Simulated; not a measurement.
{"formula": "CuTi1.5Co0.5S4", "space_group": "Fd-3m", "property": "random alloy", "of": {"alloy": "Cu(Ti1-xCox)2S4", "x": 0.25}, "method": {"name": "r²SCAN on a special quasirandom cell of 56 atoms, at 0 K and without the entropy of mixing", "program": "The DFT code, and icet 4.0 for the arrangement", "known_error": "We have no test on such alloys, and in our tests on eight alloys of two metals, the mixing energy missed the measured or fitted one by 17 meV per atom on average, and by 48 in Cu–Au."}, "notes": ["In our tests on metals, r²SCAN made strong magnets' moments 14% too large on average, and gave moments to many that have no magnetic order, which can also shift a mixing energy.", "Without a U, r²SCAN's gap in a compound with moments on an open d shell can be several times too narrow, or missing.", "The cell holds only 4 Co atoms, so it is a rough stand-in for a random alloy.", "The distances are means over each shared site's 6 nearest atoms."], "values": {"mixing_energy_meV_per_atom": 16.8, "interaction_parameter_eV_per_shared_site": 0.314, "formation_energy_eV_per_atom": -1.132, "net_spin_moment_μB_per_atom": 0.07, "mean_sizes_of_spin_moments_in_atomic_spheres_μB": {"Ti": 0.25, "Co": 0.11}, "density_g_per_cm3": 4.05, "volume_Å3_per_atom": 17.16, "volume_above_vegards_law_percent": 0.7, "mean_nearest_neighbour_distances_Å": {"Ti–S": 2.44, "Co–S": 2.31}}, "structure": {"origin_choice": 2, "cell": {"a": 9.868}, "sites": [["Cu", "8a", 0.125, 0.125, 0.125], [{"Ti": 0.75, "Co": 0.25}, "16d", 0.5, 0.5, 0.5], ["S", "32e", 0.2564, 0.2564, 0.2564]], "relaxed_in": "r²SCAN", "starting_structure": "one between the relaxed CuTi2S4 and CuCo2S4, both begun in the structure of CuTi2S4, which is a measured one from the Crystallography Open Database"}, "ground_state": {"method": "r²SCAN", "program": "dft", "energy_above_hull_meV_per_atom": 17}, "notes_on_the_results": {"notes": ["The mixing energy takes the end members on the cell's own k-points, and would be 16.7 meV per atom with them on their usual meshes. In our tests on small cells of metals, the k-points left errors of up to 4 meV per atom in the mixing energy.", "The cell's spins were started in the ferromagnetic order that was found for CuTi2S4. No other start was tried, so a lower state may exist, and a real alloy's spins may be disordered. The mixing energy is taken from each end member's own lowest state, which for CuCo2S4 has no moments.", "The structure is the supercell's average, in CuTi2S4's symmetry, and the atoms lie up to 0.20 Å from its sites. A learned potential took the relaxation's first steps, and DFT finished it.", "The formation energy is relative to fcc Cu, ω-Ti (lower in r²SCAN than its usual form), ferromagnetic fcc Co (lower in r²SCAN than its usual form) and orthorhombic S₈.", "Another structure of this formula, one from the Materials Project in space group R-3m, lies 8 meV per atom above the crystal."]}, "run_times": {"this_property": ["r²SCAN single point, 5 runs (14 atoms): from 8 s (6×6×6 k-mesh, light settings) to 17 s (7×7×7 k-mesh, spin-polarised) on 4 vCPUs (AMD EPYC), summing to 61 s.", "r²SCAN single point, 2 runs (spin-polarised, light settings): 19 s (14 atoms, 6×6×6 k-mesh) and 36 s (28 atoms, 108 k-points) on 16 vCPUs (AMD EPYC).", "r²SCAN relaxation (14 atoms, 6×6×6 k-mesh, spin-polarised, 5 steps): 9 s on 16 vCPUs (AMD EPYC).", "r²SCAN single point (28 atoms, 108 k-points, spin-polarised, light settings): 52 s on 16 vCPUs (AMD EPYC).", "r²SCAN single point with band energies (14 atoms, 7×7×7 k-mesh, bands at 45 k-points, spin-polarised): 13 s on 16 vCPUs (AMD EPYC).", "The learned potential PET-OMat, first guess at the structure, which DFT may not use (14 atoms): 9 s on 4 vCPUs (Intel Xeon).", "r²SCAN single point, 12 runs (14 atoms): from 7 s (6×6×6 k-mesh, light settings) to 63 s (400 k-points, spin-polarised) on 4 vCPUs (AMD EPYC), summing to 3.3 min.", "r²SCAN single point, 12 runs (spin-polarised): from 6 s (14 atoms, 6×6×6 k-mesh, light settings) to 4.3 min (56 atoms, 100 k-points) on 16 vCPUs, summing to 7.4 min.", "r²SCAN relaxation, 2 runs: 5 s (14 atoms, 6×6×6 k-mesh, 5 steps) and 7.7 min (56 atoms, 48 k-points, spin-polarised, 6 steps) on 16 vCPUs.", "r²SCAN single point with band energies (14 atoms, 6×6×6 k-mesh, bands at 45 k-points): 11 s on 4 vCPUs (AMD EPYC).", "The learned potential PET-OMat, relaxations of the shaken end members, with the choice of their supercell (56 atoms): 37 s on 4 vCPUs (Intel Xeon).", "icet and the learned potential PET-OMat, search for a special quasirandom structure, and its relaxation to start DFT from (56 atoms): 40 s on 4 vCPUs (Intel Xeon).", "Together these used 5.0 vCPU-hours.", "Its runs, timed or not, include those on its pure end members."]}}